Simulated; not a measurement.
{"formula": "CsGd2Ag3Se5", "space_group": "Cmcm", "property": "lattice thermal conductivity", "of": {"temperature_K": 300}, "method": {"name": "the phonons' Boltzmann equation with three-phonon, four-phonon and isotope scattering but none by spins, and wave-like tunnelling between branches, on forces from r²SCAN+rVV10", "program": "The DFT code, phono3py 4.13 and FourPhonon 1.3, with our own scripts for the force constants", "known_error": "In our test of r²SCAN near 300 K on 7 crystals with such strongly damped phonons, it was typically a factor of 1.4 from the measured value, and mostly too low. None of those was a metal or a magnet, or held hydrogen."}, "notes": ["The conductivity is a mean over directions, for the perfect lattice as it is at 0 K, whether or not that survives to this temperature.", "The force constants were fitted to the forces in 32 randomly displaced supercells, with Born charges found by perturbation theory with PBEsol, on the crystal as relaxed in that.", "The strongest bonds set the cubic forces' share, which says little of a loosely held atom.", "The carriers' medians are weighted by the heat that each mode carries, and that of the free path needn't be the product of the other two. These medians follow whichever modes still carry the heat, so more scattering can raise them.", "Branches are counted from the lowest at each wavevector.", "The phonons' mesh has 270 wavevectors, and a listed mode's share of the heat is that of all its equivalent wavevectors together. The modes nearest Γ also stand for the longer waves that the mesh misses, so their shares, and those of the lowest frequencies, depend on the mesh.", "Tunnelling between branches is in the conductivity, and is left out of the shares of the heat and of the medians.", "An element's sites are numbered in the order in which the structure lists them.", "The heat capacity and the diffusivity too are the vibrations' alone.", "Wavevectors q are in the reciprocal axes of the conventional cell.", "The remaining notes are on the crystal's structure and ground state.", "The gap in r²SCAN+rVV10 is typically 20 to 30% too narrow, by our tests.", "r²SCAN+rVV10 can choose the wrong magnetic order, or give one to a crystal that really has none."], "caution": "Some of these results are doubtful; see the notes after them.", "values": {"conductivity_W_per_m_K": 0.99, "conductivity_by_axis_W_per_m_K": {"a": 1.3, "b": 0.72, "c": 0.94}, "isotopically_pure_conductivity_W_per_m_K": 0.99, "conductivity_in_100_nm_grains_W_per_m_K": 0.74, "conductivity_by_axis_within_one_100_nm_grain_W_per_m_K": {"a": 1.0, "b": 0.53, "c": 0.68}, "frequency_below_which_heat_is_carried_in_100_nm_grains_cm-1": {"50%": 29, "90%": 71}, "percent_of_heat_by_the_lowest_three_branches_in_100_nm_grains": 52, "lattice_thermal_diffusivity_mm2_per_s": 0.65, "isochoric_heat_capacity_MJ_per_m3_K": 1.53, "heat_carriers": {"median_free_path_nm": 31, "median_speed_km_per_s": 1.6, "median_lifetime_ps": 14, "percent_of_heat_capacity_that_carries_half_the_heat": 0.46}, "frequency_below_which_heat_is_carried_cm-1": {"50%": 27, "90%": 64}, "percent_of_heat_by_frequency_cm-1": {"0 to 10": 5, "10 to 20": 27, "20 to 30": 30, "30 to 40": 15, "40 to 50": 7, "50 to 60": 4, "60 to 70": 3, "70 to 80": 3, "80 to 90": 1, "over 90": 4}, "percent_of_heat_by_branch": {"1": 22, "2": 21, "3": 15, "4": 7, "5": 13, "6": 2, "7 to 66": 18}, "modes_that_carry_the_most_heat": [{"branch": 5, "at": "q = (1/15, 0, 1/3)", "equivalent_wavevectors": 4, "frequency_cm-1": 27, "speed_km_per_s": 3.1, "lifetime_ps": 24, "percent_of_heat": 4.5}, {"branch": 3, "at": "q = (1/15, 0, 0)", "equivalent_wavevectors": 2, "frequency_cm-1": 19, "speed_km_per_s": 3.5, "lifetime_ps": 39, "percent_of_heat": 4.3}, {"branch": 2, "at": "q = (1/15, 0, 0)", "equivalent_wavevectors": 2, "frequency_cm-1": 9, "speed_km_per_s": 1.8, "lifetime_ps": 140, "percent_of_heat": 4.0}, {"branch": 1, "at": "q = (0, 0, 1/3)", "equivalent_wavevectors": 2, "frequency_cm-1": 11, "speed_km_per_s": 1.8, "lifetime_ps": 90, "percent_of_heat": 3.5}, {"branch": 3, "at": "q = (0, 1/3, 0)", "equivalent_wavevectors": 2, "frequency_cm-1": 24, "speed_km_per_s": 3.1, "lifetime_ps": 26, "percent_of_heat": 3.5}, {"branch": 4, "at": "q = (0, 0, 1/3)", "equivalent_wavevectors": 2, "frequency_cm-1": 22, "speed_km_per_s": 2.9, "lifetime_ps": 30, "percent_of_heat": 3.3}, {"branch": 1, "at": "q = (1/15, 1/3, 1/3)", "equivalent_wavevectors": 8, "frequency_cm-1": 18, "speed_km_per_s": 1.6, "lifetime_ps": 35, "percent_of_heat": 3.3}, {"branch": 1, "at": "q = (1/15, 1/3, 0)", "equivalent_wavevectors": 4, "frequency_cm-1": 15, "speed_km_per_s": 1.6, "lifetime_ps": 57, "percent_of_heat": 3.1}], "heat_capacity_weighted_anharmonic_linewidth_percent_of_frequency": 4.1, "cubic_forces_at_classical_thermal_displacements_percent_of_harmonic": 23, "four_phonon_percent_of_heat_carrying_phonons_scattering": 12, "tunnelling_percent_of_conductivity": 16}, "structure": {"cell": {"a": 4.292, "b": 15.385, "c": 17.515}, "sites": [["Cs", "4c", 0, 0.0611, 0.25], ["Ag", "4c", 0, 0.3437, 0.25], ["Ag", "8f", 0, 0.4174, 0.5396], ["Gd", "8f", 0, 0.1929, 0.5952], ["Se", "4c", 0, 0.7468, 0.25], ["Se", "8f", 0, 0.1797, 0.07], ["Se", "8f", 0, 0.4326, 0.1171]], "relaxed_in": "r²SCAN+rVV10", "starting_structure": "a measured one from the Crystallography Open Database"}, "ground_state": {"method": "r²SCAN+rVV10", "program": "dft", "energy_above_hull_meV_per_atom": 0, "magnetic_order": "antiferromagnetic"}, "notes_on_the_results": {"notes": ["The forces are those of the antiferromagnetic state that was calculated, at 0 K. Its spins then have less symmetry than the crystal, so the fit averages the force constants over their domains, and misses the harmonic forces by 0.5%. Heat that the spins carry is left out, and so is their scattering of phonons. That scattering would lower the lattice's part, above all where the spins are disordered. In our test at 300 K, MnF₂, MnO and MnTe, and NiO and Fe₂O₃ with a U, came out at 0.7 to 1.4 times their measured conductivities, but Cr₂O₃ at 3.4 times.", "The conductivity would be 13% higher without four-phonon scattering, and 1% lower in the relaxation-time approximation.", "Our own correction for the longest sound waves, which phono3py's mesh samples poorly, gives 15% of the conductivity.", "The grains' walls are taken to scatter every phonon. The conductivity in grains includes 0.16 W/(m K) of tunnelling, which was calculated again with the walls' scattering added to the modes' widths. The values by axis within one grain include tunnelling.", "Tunnelling isn't calculated again for the mean values without four-phonon scattering and with one isotope of each element, but is held at 0.16 W/(m K).", "By the fitted force constants, the lowest optical mode at Γ is 29 cm⁻¹, moving the atoms mostly along a, with 34% of its kinetic energy on Gd, 34% on Se (19% on Se2 and 15% on Se3) and 32% on Ag (32% on Ag2); and the lowest mode of the waves that double the cell, at q = (0, 0, 1/2), is 17 cm⁻¹, moving the atoms mostly along a, with 33% of its kinetic energy on Se (14% on Se2 and 13% on Se3), 28% on Ag (20% on Ag2), 27% on Gd and 11% on Cs. Under 40 cm⁻¹ the fit can be off by tens of cm⁻¹, and can hide a weak instability. A mode can be low because its atoms are heavy, so these shares needn't show which atom is held most loosely.", "At 300 K its phonons are strongly damped. Heat then also shifts their frequencies, which is left out, and can change the value by a third or more.", "A separate calculation of its harmonic spectrum, by frozen waves, found no imaginary mode at its own wavevectors."]}, "run_times": {"this_property": ["Drawing of randomly displaced supercells: 3 s on 4 vCPUs (AMD EPYC).", "r²SCAN+rVV10 single point, 34 runs (spin-polarised): from 93 s (176 atoms, 1 k-point) to 12 min (132 atoms, 12 k-points) on 16 vCPUs (AMD EPYC), summing to 2.1 h.", "r²SCAN+rVV10 single point, out of memory, 2 runs (220 atoms, 2×2×2 k-mesh, spin-polarised): 11 to 13 s each on 16 vCPUs (AMD EPYC).", "PBEsol single point, 2 runs (44 atoms, spin-polarised): 35 s (12 k-points) and 54 s (40 k-points) on 16 vCPUs (AMD EPYC).", "PBEsol relaxation (44 atoms, 12 k-points, spin-polarised, 6 steps): 59 s on 16 vCPUs (AMD EPYC).", "PBEsol single point with band energies, 2 runs (44 atoms, 40 k-points, spin-polarised): 1.7 min (bands at 15 k-points) and 2.2 min (bands at 42 k-points) on 16 vCPUs (AMD EPYC).", "PBEsol DFPT permittivity and Born charges with their ground state (44 atoms, 20 k-points, further k-points of its own for the field's response, spin-polarised): 16 min on 16 vCPUs (AMD EPYC).", "phono3py and FourPhonon, phonon Boltzmann transport with three-phonon scattering and randomly sampled four-phonon processes, after a fit of force constants to given forces (22 atoms, 270 three-phonon q-points): 4.4 min on 16 vCPUs (AMD EPYC).", "Together these used 41 vCPU-hours."]}}